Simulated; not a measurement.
{"formula": "CaRuIrP2", "space_group": "P3_221", "property": "plasma frequency and Fermi velocity", "method": {"name": "r²SCAN", "program": "The DFT code and BoltzTraP2 26.3.1", "known_error": "In our tests on 28 metals, its plasma frequencies missed the measured ones by 13% in the median and were mostly too high, most of all in the magnets Fe and FeSn, at 1.7 and 2.6 times the measured."}, "notes": ["BoltzTraP2 interpolated the bands from 116 irreducible k-points. The sums over the Fermi surface are at 300 K, without spin–orbit coupling. The plasma frequency is Drude's, unscreened. All electrons are taken to have one mean free path λ, which isn't calculated. Correlations that make electrons heavier are left out."], "values": {"plasma_frequency_eV": 1.94, "rms_fermi_velocity_1e5_m_per_s": 2.8, "resistivity_times_mean_free_path_1e-16_ohm_m2": 38.5, "lowest_plasma_frequency_eV": 1.41, "highest_plasma_frequency_eV": 2.69, "resistivity_times_mean_free_path_along_best_axis_1e-16_ohm_m2": 21.2, "resistivity_times_mean_free_path_along_worst_axis_1e-16_ohm_m2": 65.0}, "structure": {"cell": {"a": 6.608, "c": 6.989}, "sites": [["Ca", "3a", 0.396, 0, "2/3"], ["Ru", "3a", 0.8577, 0, "2/3"], ["Ir", "3b", 0.475, 0, "1/6"], ["P", "6c", 0.1079, 0.7756, 0.0401]], "relaxed_in": "r²SCAN", "starting_structure": "a calculated one, made by putting other elements into a structure from the Materials Project or the Crystallography Open Database and relaxing it with the learned potential PET-OMat"}, "ground_state": {"method": "r²SCAN", "program": "dft", "energy_above_hull_meV_per_atom": 43, "magnetic_order": "none"}, "notes_on_the_results": {"notes": ["The plasma frequency is 1.41 eV in the ab plane and 2.69 along c, with a root mean square of 1.94. On their own k-mesh, these sums have 0.32 states per eV and atom at the Fermi level.", "The resistivity times λ is 65.0 × 10⁻¹⁶ Ω m² in the ab plane and 21.2 along c, with a harmonic mean of 38.5."]}, "run_times": {"this_property": ["r²SCAN single point with band energies, 3 runs (15 atoms, 180 k-points): from 18 s (bands at 42 k-points) to 43 s (bands at 320 k-points) on 16 vCPUs (AMD EPYC), summing to 84 s.", "BoltzTraP2, band interpolation and Boltzmann transport, 2 runs (15 atoms, 4 bands): 3 s (42 irreducible k-points) and 3 s (116 irreducible k-points) on 4 vCPUs (AMD EPYC).", "Together these used 23 vCPU-minutes."]}}